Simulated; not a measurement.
{"reaction": "Bi(NEtMe)3 → BiH(NEtMe)2 + MeN=CHMe", "what": "β-Hydride elimination from NEtMe in tris(ethylmethylamido)bismuth, in the gas", "ligands": {"NEtMe": "ethylmethylamido"}, "about": "Each species is calculated as one uncharged molecule in vacuum, in its lowest form found, whatever its form in a real solid, liquid or vapour. Molecules are chosen to fill series, and some have never been made.", "series": ["β-Hydride elimination from NEtMe in M(NEtMe)3, in the gas", "β-Hydride elimination from X in BiX3, in the gas"], "method": {"program": "The DFT code, in Gaussian basis sets, with all electrons and scalar relativity (X2C).", "structures": "Shapes, conformers and spins were searched with the learned potential OrbMol-v2. The lowest few of each spin were then relaxed in PBE0-D3(BJ), which also gave the harmonic vibrations. That used x2c-TZVPPall on C and H, and the energies' basis on other atoms.", "energies": "Single points on those structures, each with a search for lower electronic states, in x2c-TZVPPall (quadruple zeta from K on) with added diffuse functions, and with no counterpoise correction. Open shells are unrestricted, and so is a singlet where that lowers it. Each species has the spin that is lowest in ωB97M-V, which is the main method. ωB97M(2) is a double hybrid.", "CCSD(T)": "On restricted Hartree–Fock orbitals, in x2c-TZVPPall, plus MP2's change on going to x2c-QZVPPall with added diffuse functions. Hf to Hg instead have cc-pwCVTZ-PP and cc-pwCVQZ-PP, with core potentials. The valence is correlated, with any shells just under it, and the rest is frozen. It isn't extrapolated to a complete basis.", "thermal_terms": "An ideal gas at 1 bar, of rigid rotors with PBE0-D3(BJ)'s unscaled harmonic vibrations. The entropy of modes under about 100 cm⁻¹ is damped by Grimme's formula. Only one conformer counts, so entropies and free energies of floppy molecules are rough. All the methods share these terms, and the spin–orbit shift.", "charges_and_bond_orders": "Intrinsic charges and spin populations come from the DFT code's own form of intrinsic atomic orbitals, and bond orders are Wiberg–Mayer indices in similar orbitals.", "spin_orbit_coupling": "Its shift is that of self-consistent two-component PBE0, in a triple-zeta basis with spin–orbit core potentials on heavy atoms. A light degenerate radical has its first-order lowering instead, and a free F, Cl or Br atom has its hydride's shift plus that lowering (an atom's from the DFT code's built-in PBE atom)."}, "check_against_measurements": "This kind of step is unchecked, as the check had no such case. On 16 measured enthalpies of reductive elimination (of H2, CH4, SiH4 or a halogen, mostly from groups 13 and 14), ωB97M-V is off by a mean of 11 kJ/mol (3.7%), and passes the marks that were set beforehand.", "check_of_the_search": "Of 139 random reactions that were searched again, with 2.5 times the effort and other random starts, 0 of 263 species and 2 of 32 saddles came out over 4 kJ/mol lower. The largest fall in a barrier was 41 kJ/mol (13%). The reaction enthalpies moved by a mean of 0.1 kJ/mol (0.04%). That leaves out 1 whose repeat hadn't ended.", "products_less_reactants": {"enthalpy_at_298_K_kJ_per_mol": {"ωB97M-V": 78.0, "PBE0-D3(BJ)": 84.6, "r²SCAN-D4": 80.8, "ωB97M(2)": 84.0, "CCSD(T)": 82.1}, "agreement": "The 5 values agree on its sign. They span 7 kJ/mol, or 8% of ωB97M-V's.", "its_parts_kJ_per_mol": {"ωB97M-V electronic energy": 98.0, "spin–orbit shift": -1.7, "PBE0-D3(BJ) zero-point energy": -18.9, "heating to 298 K": 0.6}, "PBE0-D3(BJ)_entropy_at_298_K_J_per_mol_K": 189, "ωB97M-V_Gibbs_energy_at_1_bar_kJ_per_mol": {"298 K": 22, "500 K": -18, "700 K": -58}, "D3(BJ)_dispersion's_part_of_PBE0's_value_kJ_per_mol": 25.2}, "barrier": {"path": "One step, in the reactant's spin, in which a hydrogen moves from the ligand's β carbon to the centre, through a four-membered ring. No other mechanism was searched, and one may be faster.", "search": "It's the lowest found in 48 tries with the learned potential OrbMol-v2, refined in PBE0-D3(BJ). Only the potential's own saddle, which lies close by, was followed downhill to both sides.", "check_against_measurements": "This reaction counts as unchecked, as the check had too few cases like it. A check on 9 measured activation energies (of β-hydride elimination from alkyls of B, Al and Ga, and of the decay of SiH4, Si2H6 and GeH4) missed its marks, as only 5 gave a saddle in PBE0. With ωB97M-V added for such saddles, 9 of the same cases give one, and ωB97M-V is off by a mean of 10 kJ/mol (6.3%), and most on Si2H6, whose saddle lies under its products. Its changes between like molecules are 83% off, and too few are clear for a verdict.", "from_the_separate_reactants_to_the_saddle_without_tunnelling": {"enthalpy_at_298_K_kJ_per_mol": {"ωB97M-V": 195.2, "PBE0-D3(BJ)": 179.5, "r²SCAN-D4": 166.2, "ωB97M(2)": 193.9, "CCSD(T)": 192.9}, "agreement": "The 5 values agree on its sign. They span 29 kJ/mol, or 15% of ωB97M-V's.", "its_parts_kJ_per_mol": {"ωB97M-V electronic energy": 213.6, "spin–orbit shift": 0.1, "PBE0-D3(BJ) zero-point energy": -18.5, "heating to 298 K": 0.1}, "PBE0-D3(BJ)_entropy_at_298_K_J_per_mol_K": 1, "ωB97M-V_Gibbs_energy_at_1_bar_kJ_per_mol": {"298 K": 195, "500 K": 195, "700 K": 194}, "D3(BJ)_dispersion's_part_of_PBE0's_value_kJ_per_mol": 4.4}, "saddle_in_PBE0-D3(BJ)": {"imaginary_wavenumber_cm⁻¹": 643, "breaking": [{"bond": "C–H", "length_Å": 1.386, "order": 0.47}, {"bond": "Bi–N", "length_Å": 2.642, "order": 0.26}], "forming": [{"bond": "Bi–H", "length_Å": 2.05, "order": 0.34}], "moving_hydrogen's_intrinsic_charge_e": -0.08, "centre's_intrinsic_charge_e": 1.11, "atoms_Å": "Bi 0.000 0.000 0.000; C -0.092 1.560 -4.028; C -0.076 0.415 -3.025; N 0.809 0.648 -1.907; C 2.197 0.413 -2.217; H -0.397 2.488 -3.541; H 0.897 1.717 -4.461; H -0.785 1.351 -4.847; H 0.184 -0.519 -3.552; H -1.101 0.277 -2.651; H 2.808 0.451 -1.312; H 2.360 -0.574 -2.679; H 2.602 1.165 -2.907; C 2.614 -1.339 1.971; C 1.280 -1.926 1.593; N 0.179 -1.449 2.202; C -0.946 -2.341 2.082; H 3.404 -1.703 1.313; H 2.844 -1.630 2.998; H 2.588 -0.250 1.927; H 1.254 -1.603 0.246; H 1.329 -3.012 1.404; H -1.263 -2.513 1.032; H -1.809 -1.937 2.615; H -0.732 -3.338 2.493; C -0.061 2.824 2.829; C 0.859 1.674 2.450; N 1.016 1.517 1.016; C 1.926 2.447 0.400; H 0.283 3.777 2.420; H -1.071 2.643 2.457; H -0.112 2.928 3.915; H 0.477 0.737 2.862; H 1.849 1.833 2.902; H 1.782 2.462 -0.680; H 2.977 2.204 0.612; H 1.745 3.461 0.773"}}, "rates": {"method": "Transition-state theory for this one path, with no tunnelling or recrossing. It's capped where the step or its reverse would outrun the collisions of hard spheres 5 Å across. It's the forward rate alone, in the high-pressure limit, so a small molecule at a reactor's pressure can be far slower, and a surface far faster. The rates aren't checked against measurements, and an error of 10 kJ/mol changes one 8-fold at 300 °C. The methods share their entropies, whose error can be tenfold too, and isn't in the spread.", "200 °C": {"log10_of_the_rate_per_s": {"ωB97M-V": -8.5, "PBE0-D3(BJ)": -6.8, "r²SCAN-D4": -5.3, "ωB97M(2)": -8.3, "CCSD(T)": -8.2}, "spread_across_methods_in_powers_of_ten": 3.2, "in_ωB97M-V": {"set_by": "the saddle", "ΔH_kJ_per_mol": 195, "log10_of_the_prefactor_of_exp(−ΔH/RT)_per_s": 13.1}}, "300 °C": {"log10_of_the_rate_per_s": {"ωB97M-V": -4.6, "PBE0-D3(BJ)": -3.2, "r²SCAN-D4": -2.0, "ωB97M(2)": -4.5, "CCSD(T)": -4.4}, "spread_across_methods_in_powers_of_ten": 2.6, "in_ωB97M-V": {"set_by": "the saddle", "ΔH_kJ_per_mol": 195, "log10_of_the_prefactor_of_exp(−ΔH/RT)_per_s": 13.1}}, "400 °C": {"log10_of_the_rate_per_s": {"ωB97M-V": -1.9, "PBE0-D3(BJ)": -0.7, "r²SCAN-D4": 0.3, "ωB97M(2)": -1.8, "CCSD(T)": -1.8}, "spread_across_methods_in_powers_of_ten": 2.3, "in_ωB97M-V": {"set_by": "the saddle", "ΔH_kJ_per_mol": 195, "log10_of_the_prefactor_of_exp(−ΔH/RT)_per_s": 13.2}}}, "species": [{"species": "Bi(NEtMe)3", "name": "tris(ethylmethylamido)bismuth", "formula": "C9H24BiN3", "spin": "singlet", "starts_relaxed": {"by the learned potential": 56, "by DFT, until clearly higher": 2}, "in_PBE0-D3(BJ)": {"bonds_to_the_centre": [{"ligand": "NEtMe", "count": 3, "distances_Å": {"Bi–N": 2.135}, "bond_order": 0.82, "relaxed_force_constant_N_per_m": 205, "ligand's_intrinsic_charge_e": -0.36}], "angles_degrees": {"N–Bi–N": [90, 106]}, "centre's_charge_e": {"intrinsic": 1.09, "Bader": 1.46}, "dipole_moment_D": 1.1, "highest_filled_level_eV": -5.55, "orbital_gap_eV": 5.03, "zero_point_energy_kJ_per_mol": 865.5, "entropy_at_298_K_J_per_mol_K": 600, "strongest_harmonic_infrared_bands_[cm⁻¹,km/mol]": [[1010, 196], [2933, 217], [2944, 218], [2979, 195], [3127, 86]], "atoms_Å": "Bi 0.000 0.000 0.000; C 0.089 -1.938 -3.184; C 0.191 -0.426 -3.009; N 0.987 0.027 -1.893; C 2.397 -0.249 -2.010; H 1.071 -2.392 -3.325; H -0.369 -2.401 -2.306; H -0.520 -2.188 -4.056; H -0.821 -0.014 -2.905; H 0.598 0.014 -3.930; H 2.923 0.144 -1.139; H 2.643 -1.316 -2.092; H 2.802 0.251 -2.901; C 2.499 -2.849 2.219; C 2.031 -2.175 0.937; N 0.638 -1.791 0.976; C -0.275 -2.901 0.869; H 3.562 -3.091 2.155; H 1.961 -3.778 2.410; H 2.347 -2.188 3.074; H 2.628 -1.274 0.775; H 2.229 -2.846 0.084; H -1.309 -2.547 0.805; H -0.224 -3.552 1.750; H -0.086 -3.535 -0.014; C 3.108 1.144 2.853; C 1.687 1.053 2.318; N 1.634 1.067 0.869; C 1.875 2.372 0.295; H 3.711 0.317 2.474; H 3.592 2.078 2.561; H 3.108 1.100 3.944; H 1.089 1.875 2.749; H 1.242 0.118 2.670; H 1.714 2.342 -0.784; H 2.912 2.686 0.457; H 1.228 3.158 0.719"}}, {"species": "BiH(NEtMe)2", "name": "bis(ethylmethylamido)hydridobismuth", "formula": "C6H17BiN2", "spin": "singlet", "starts_relaxed": {"by the learned potential": 32, "by DFT, until clearly higher": 4}, "in_PBE0-D3(BJ)": {"bonds_to_the_centre": [{"ligand": "H", "count": 1, "distances_Å": {"Bi–H": 1.793}, "bond_order": 0.94, "relaxed_force_constant_N_per_m": 192, "ligand's_intrinsic_charge_e": -0.13}, {"ligand": "NEtMe", "count": 2, "distances_Å": {"Bi–N": 2.14}, "bond_order": 0.82, "relaxed_force_constant_N_per_m": 207, "ligand's_intrinsic_charge_e": -0.36}], "angles_degrees": {"H–Bi–N": [89, 90], "N–Bi–N": [106]}, "centre's_charge_e": {"intrinsic": 0.84, "Bader": 1.29}, "dipole_moment_D": 0.85, "highest_filled_level_eV": -5.59, "orbital_gap_eV": 5.0, "zero_point_energy_kJ_per_mol": 593.8, "entropy_at_298_K_J_per_mol_K": 494, "strongest_harmonic_infrared_bands_[cm⁻¹,km/mol]": [[1236, 75], [1806, 232], [2931, 73], [2975, 100], [2983, 108]], "atoms_Å": "Bi 0.000 0.000 0.000; H -1.270 0.911 -0.878; C 2.829 2.880 1.597; C 2.455 1.638 0.802; N 1.199 1.770 0.096; C 1.273 2.645 -1.048; H 3.760 2.718 2.144; H 2.042 3.125 2.312; H 2.977 3.744 0.947; H 3.282 1.397 0.111; H 2.384 0.794 1.498; H 2.038 2.334 -1.777; H 0.312 2.676 -1.565; H 1.510 3.672 -0.746; C 3.018 -1.404 -1.741; C 1.597 -1.953 -1.741; N 0.536 -0.975 -1.826; C 0.482 -0.271 -3.082; H 3.225 -0.827 -2.644; H 3.748 -2.216 -1.692; H 3.184 -0.750 -0.881; H 1.486 -2.652 -2.583; H 1.447 -2.551 -0.834; H 0.419 -0.992 -3.909; H 1.347 0.377 -3.283; H -0.410 0.356 -3.122"}}, {"species": "MeN=CHMe", "name": "N-methylethanimine", "formula": "C3H7N", "smiles": "CC=NC", "spin": "singlet"}], "run_times": ["search over shapes, conformers and spins, with the learned potential OrbMol-v2, 3 runs (11 to 37 atoms): 27 to 366 s each on 4 vCPUs (AMD EPYC).", "PBE0-D3(BJ) relaxations and vibrations, in the DFT code, 2 runs (26 to 37 atoms): 436 to 609 s each on 16 vCPUs (AMD EPYC).", "single points in four functionals, with PBE0's charges and bond orders, in the DFT code, 3 runs (26 to 37 atoms): 169 to 347 s each on 16 vCPUs (AMD EPYC).", "PBE0-D3(BJ) relaxations and vibrations, in the DFT code (11 atoms): 15 s on 4 vCPUs (AMD EPYC).", "single points in four functionals, with PBE0's charges and bond orders, in the DFT code (11 atoms): 34 s on 4 vCPUs (AMD EPYC).", "PBE0 single points without and with spin–orbit coupling, in the DFT code, 2 runs (37 atoms): 32 to 39 s each on 16 vCPUs (AMD EPYC).", "CCSD(T) in a triple-zeta basis, and MP2 in a quadruple-zeta one, in the DFT code, 3 runs (26 to 37 atoms): 29 to 91 s each on one H200.", "PBE0 single points without and with spin–orbit coupling, in the DFT code (26 atoms): 27 s on 8 vCPUs (AMD EPYC).", "PBE0 single points without and with spin–orbit coupling, in the DFT code (11 atoms): 4 s on 4 vCPUs (AMD EPYC).", "CCSD(T) in a triple-zeta basis, and MP2 in a quadruple-zeta one, in the DFT code (11 atoms): 12 s on 8 vCPUs (AMD EPYC).", "search for the saddle point, with the learned potential OrbMol-v2 (37 atoms): 1,750 s on 4 vCPUs (AMD EPYC).", "PBE0-D3(BJ) saddle search and vibrations, in the DFT code (37 atoms): 399 s on 16 vCPUs (AMD EPYC)."]}